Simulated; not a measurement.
{"formula": "BaRh2Cu", "space_group": "R3m", "property": "magnetic ground state among collinear orders", "method": {"name": "r²SCAN", "program": "dft", "known_error": "On metals with no moment on V to Ni or in an f shell in our tests, it told rightly whether a magnet has a net moment or is an antiferromagnet in 4 of 7, gave moments to 7 of 18 that have no magnetic order, and made weak magnets' moments several times too large. Its competing phases and elements may have used one too. Put on one zero, their energies agreed within 0.13 meV per atom in nine of ten, but about one magnetic run in fifty ended in another state."}, "notes": ["The moments are spins alone, and a site's is that within a sphere whose radius is about 0.4 of its atom's shortest bond.", "A label such as Rh1 counts that element's sites, in the structure's order.", "r²SCAN can give a metal moments that are too large, or that the real one lacks, and can choose the wrong order."], "caution": "Some of these results are doubtful; see the notes after them.", "values": {"magnetic_order": "antiferromagnetic", "kind_of_order_is_decided_in_this_method": false, "net_moment_μB_per_formula_unit": 0.0, "site_moments_μB": {"Rh1": [0.48, -0.48], "Rh2": [0.5, -0.5]}, "list_of_orders": [{"order": "the ground state's order (spins opposed in all of the Rh1–Rh2 pairs at 5.35 Å)", "energy_meV_per_magnetic_atom": -0.8}, {"order": "parallel spins", "energy_meV_per_magnetic_atom": 0}, {"order": "no moments", "energy_meV_per_magnetic_atom": 22}]}, "structure": {"cell": {"a": 4.359, "c": 16.445}, "sites": [["Ba", "3a", 0, 0, 0], ["Rh", "3a", 0, 0, 0.1839], ["Rh", "3a", 0, 0, 0.5084], ["Cu", "3a", 0, 0, 0.815]], "relaxed_in": "r²SCAN", "starting_structure": "a calculated one from the Alexandria database"}, "ground_state": {"method": "r²SCAN", "program": "dft", "energy_above_hull_meV_per_atom": 0}, "notes_on_the_results": {"notes": ["By their coarse meshes of k-points, the list's energies can be several meV off.", "The magnetic order is undecided, since the lowest states are too close to rank with confidence. One of them has a net moment of 0.9 μB per formula unit, and the values are for another. Spins are parallel out to 5.04 Å, and opposed in all of the Rh1–Rh2 pairs at 5.34 Å and in all of the Rh1–Rh1 pairs at 6.03 Å. The spins form alternating (001) layers, 5.5 Å apart.", "This is the lowest state found from 11 collinear starts. The list's distances and energies, per Rh, are from rougher runs with fewer k-points, on the structure relaxed from parallel spins. With the two compared states relaxed and with the full k-points, this state lies 0.6 meV per Rh below parallel spins.", "The ground state leaves out spin–orbit coupling, which is strong on Rh, and can change or remove the moments, and with them the order and any gap."]}}